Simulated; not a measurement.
{"material": "amorphous SiO₂/largely crystalline HfO₂ with an oxide layer of 50% Al and 50% La", "family": "dipole layers between amorphous silica and largely crystalline hafnia", "design": {"dopant": "Al", "codopant": "La", "share": 50}, "added_cations_1e14_per_cm2": {"Al": 3.63, "La": 3.63}, "method": "Learned potentials made this structure. NEP89 quenched the two films, and PET-MAD relaxed them, and then, with every mass set to 25 u, melted the middle of the stack at 5000 K, held it at 3200 K for 4.5 ps, cooled it to 1400 K in 9 ps and then to 100 K, and relaxed it. r²SCAN at 500 eV (PAW, Γ point, dipole correction) then relaxed it for up to 12 steps, towards 0.12 eV/Å. Atoms tagged 0 stayed where the potentials put them, and those tagged 2 moved as one body. The undoped stacks' and crystalline oxides' values were calculated beforehand in the DFT code, with the same PAW files. A threshold shift is the vacuum step of a blank, which is the same stack with a layer of HfO₂, less this stack's.", "check_against_measurements": "This method missed its check: for six elements, differences between mean shifts were 0.32 V off, where 0.25 was allowed and predicting no change gives 0.44. That supports a large change's direction, and not its size. The other quantities are unchecked. Measured with Al alone, in other stacks: +40 mV for each 10¹⁴/cm² (Suarez-Segovia et al., IEEE Electron Device Letters), and +0.12 V for 0.56 nm of its oxide (Zheng et al., IEEE Transactions on Electron Devices, 2022).", "limits": "There is no silicon channel, gate metal or fixed charge, and the layer was put at the interface by hand. The potentials have no explicit long-range electrostatics. PET-MAD's energies favour large dipoles more than r²SCAN's do, so it probably exaggerates differences between layers. The slab's free faces can set its gap. The melt's height is fixed by an assumed volume for each oxide, which the added thickness mostly repeats.", "note": "This is one small glass. Its step scatters from glass to glass by 0.6 to 1.2 V, depending on the layer, so only the mean of many is a prediction. A state's shares are as the DFT code divides it among the atoms, and another division would give other shares.", "zero_of_the_shifts": "The blank only adds HfO₂ to HfO₂, which should shift nothing, yet its vacuum step lies 0.26 ± 0.05 V from that of the stack with no layer, for an unknown cause. So the zero of these shifts is unsure by about that much, and those from the blank were mostly more negative than the measured ones.", "threshold_shift_of_all_cells_V": {"mean": -0.405, "standard_error": 0.08, "cells": 128, "mean_from_the_stack_with_no_layer": -0.14}, "r2SCAN": {"vacuum_step_hafnia_less_silica_eV": -0.453, "slab_gap_eV": 3.793, "highest_filled_state_shares": {"Si": 0.0, "O": 0.93, "Hf": 0.02, "Al": 0.05, "La": 0.0}, "lowest_empty_state_shares": {"Si": 0.16, "O": 0.56, "Hf": 0.18, "Al": 0.01, "La": 0.09}, "threshold_shift_V": -0.168, "largest_force_left_eV_per_angstrom": 0.09, "dopants": {"Al": {"effective_coordination_number": 4.06, "oxygen_bond_angstrom": 1.79, "share_of_its_oxygens_on_Si": 0.2, "share_of_its_oxygens_on_Hf": 0.6}, "La": {"effective_coordination_number": 5.06, "oxygen_bond_angstrom": 2.4, "share_of_its_oxygens_on_Si": 0.67, "share_of_its_oxygens_on_Hf": 0.48}}, "Si_O_Si_bridges": 40, "oxygens_on_one_Si": 16, "O_O_bonds": 0}, "structure_from_the_learned_potentials": {"cell_angstrom": [10.5, 10.5, 30.0], "elements": "Si O O Si Si O O O O Si O O O Si O Si O Si O O O O Si O Si Si Si Si O O Si O O O Si Si Si Si O O O O Si O O O Si O O O O O O O O Si O O O O O O O O O Si O Si O Si O Si O O O Hf O O Hf O Hf Hf Hf O O Hf Hf O Hf O O O Hf O Hf O O O O O Hf Hf O O Hf O Hf O O O O O O Hf Hf O O Hf O O O O O Hf O Hf O O O Hf O Hf O O O Hf Hf O O Hf O O O O O Al O O La O O O O O Al Al La Al La O O La O O", "tags": "01111010111010101101110001110011001101001000010100111111110111100010000121221121212121122221121111212221221111211112212212112222221221121211212111111111111111111111", "positions_angstrom": [[6.169, 8.598, 8.868], [0.118, 10.158, 12.122], [10.059, 3.209, 10.158], [0.981, 9.381, 11.002], [5.502, 6.567, 15.816], [3.147, 6.063, 7.109], [2.323, 6.013, 13.912], [7.966, 6.501, 6.365], [5.306, 8.229, 10.15], [7.732, 7.417, 12.284], [6.842, 5.586, 15.786], [3.481, 0.656, 8.528], [4.154, 5.668, 15.758], [1.668, 5.991, 7.799], [6.307, 6.634, 11.894], [1.436, 3.488, 6.5], [1.191, 1.204, 14.186], [4.037, 1.68, 17.501], [7.749, 8.847, 9.059], [3.27, 1.563, 12.647], [4.896, 0.938, 10.606], [7.678, 2.215, 15.811], [9.06, 3.06, 6.845], [9.16, 4.525, 7.49], [2.323, 1.757, 8.716], [0.098, 3.958, 11.525], [3.516, 5.002, 14.339], [2.075, 6.521, 10.878], [2.502, 4.258, 5.486], [5.231, 5.897, 5.709], [9.077, 8.038, 9.654], [9.516, 4.508, 12.56], [0.892, 1.212, 9.238], [1.892, 6.64, 9.279], [4.953, 7.504, 11.554], [2.076, 2.415, 13.42], [6.396, 6.218, 6.853], [0.043, 0.013, 13.708], [6.425, 4.864, 7.79], [9.197, 1.808, 7.879], [8.323, 6.671, 13.557], [5.918, 7.503, 7.708], [6.14, 3.351, 7.213], [2.119, 2.193, 7.164], [5.834, 2.175, 8.282], [2.875, 2.414, 10.123], [3.899, 4.96, 6.136], [0.741, 9.282, 14.493], [10.445, 3.09, 5.905], [4.702, 3.563, 6.464], [1.424, 7.888, 11.564], [2.38, 10.263, 10.866], [1.149, 5.267, 11.302], [1.065, 2.871, 12.269], [3.647, 6.565, 11.284], [3.286, 1.13, 11.103], [4.873, 4.706, 13.516], [8.871, 0.848, 10.226], [7.493, 2.953, 6.33], [4.72, 8.766, 12.57], [8.856, 7.309, 11.083], [10.432, 8.982, 9.78], [1.676, 4.96, 17.448], [9.209, 6.753, 8.696], [0.376, 6.528, 6.878], [5.028, 0.92, 8.947], [9.063, 0.409, 14.07], [9.854, 1.72, 9.361], [5.696, 10.062, 8.447], [9.309, 6.097, 7.248], [1.32, 4.409, 7.859], [5.238, 9.101, 14.116], [7.324, 10.012, 22.696], [9.026, 4.654, 17.192], [2.071, 2.276, 24.461], [5.575, 3.648, 22.986], [8.99, 8.621, 20.88], [2.01, 8.502, 20.904], [3.826, 6.232, 24.089], [9.996, 6.285, 18.626], [2.074, 3.646, 22.988], [5.512, 4.588, 19.289], [9.074, 8.898, 22.989], [3.641, 8.378, 18.984], [5.577, 5.086, 24.512], [7.338, 1.817, 20.442], [0.163, 7.199, 20.408], [7.323, 7.486, 22.504], [0.326, 6.233, 24.089], [0.321, 7.485, 22.504], [9.074, 7.528, 24.462], [5.615, 0.84, 20.347], [2.005, 9.739, 19.178], [5.576, 10.336, 24.511], [2.298, 10.293, 15.556], [5.544, 1.239, 17.137], [8.979, 5.986, 20.806], [9.069, 0.772, 20.711], [2.071, 7.526, 24.464], [3.934, 9.472, 14.982], [2.073, 8.897, 22.99], [7.326, 6.233, 24.088], [3.819, 7.485, 22.505], [7.74, 0.601, 18.458], [0.324, 0.984, 24.086], [0.324, 10.011, 22.698], [0.399, 1.995, 20.384], [5.546, 6.092, 20.652], [2.109, 0.779, 20.68], [7.23, 5.711, 18.839], [0.32, 2.235, 22.502], [5.54, 3.358, 20.851], [9.869, 6.719, 15.987], [9.003, 4.546, 19.285], [7.301, 7.237, 20.428], [9.074, 10.336, 24.512], [3.818, 2.235, 22.503], [8.082, 6.568, 17.125], [0.326, 4.762, 22.699], [2.075, 10.335, 24.513], [2.304, 3.35, 20.643], [5.572, 2.278, 24.457], [0.286, 8.632, 19.004], [3.619, 7.026, 20.396], [2.077, 5.085, 24.514], [3.825, 0.984, 24.087], [9.072, 2.278, 24.458], [3.825, 4.761, 22.698], [5.572, 7.527, 24.46], [9.075, 3.649, 22.986], [5.915, 7.402, 17.145], [7.325, 0.984, 24.085], [3.824, 10.011, 22.699], [1.762, 6.005, 20.309], [3.734, 5.387, 19.096], [5.574, 8.899, 22.988], [3.823, 1.866, 20.421], [7.32, 2.237, 22.502], [1.942, 9.492, 17.185], [9.215, 9.88, 19.24], [9.076, 5.086, 24.512], [0.323, 0.646, 18.862], [7.325, 4.764, 22.696], [3.028, 1.548, 16.289], [5.818, 8.628, 20.725], [2.029, 4.6, 19.152], [7.172, 2.149, 13.11], [7.472, 8.969, 12.377], [5.617, 9.491, 18.475], [5.697, 7.617, 14.588], [8.94, 3.254, 20.866], [7.201, 3.12, 18.754], [0.333, 3.628, 19.202], [2.681, 3.528, 14.383], [7.505, 1.114, 14.508], [7.159, 1.918, 17.396], [0.203, 6.754, 13.763], [0.134, 5.55, 17.113], [7.164, 4.423, 13.658], [4.151, 2.962, 18.527], [6.287, 10.32, 14.306], [7.205, 0.484, 11.601], [3.595, 0.581, 18.661], [7.904, 8.265, 18.563]]}, "structure_after_r2SCAN": {"cell_angstrom": [10.5, 10.5, 30.0], "elements": "Si O O Si Si O O O O Si O O O Si O Si O Si O O O O Si O Si Si Si Si O O Si O O O Si Si Si Si O O O O Si O O O Si O O O O O O O O Si O O O O O O O O O Si O Si O Si O Si O O O Hf O O Hf O Hf Hf Hf O O Hf Hf O Hf O O O Hf O Hf O O O O O Hf Hf O O Hf O Hf O O O O O O Hf Hf O O Hf O O O O O Hf O Hf O O O Hf O Hf O O O Hf Hf O O Hf O O O O O Al O O La O O O O O Al Al La Al La O O La O O", "tags": "01111010111010101101110001110011001101001000010100111111110111100010000121221121212121122221121111212221221111211112212212112222221221121211212111111111111111111111", "positions_angstrom": [[6.169, 8.598, 8.868], [0.141, 9.985, 12.17], [10.038, 3.189, 10.179], [0.998, 9.241, 11.026], [5.319, 6.165, 15.884], [3.147, 6.063, 7.109], [2.099, 5.675, 13.955], [7.966, 6.501, 6.365], [5.298, 8.176, 10.146], [7.682, 7.401, 12.237], [6.672, 5.205, 15.705], [3.481, 0.656, 8.528], [3.962, 5.293, 15.773], [1.668, 5.991, 7.799], [6.291, 6.516, 11.86], [1.436, 3.488, 6.5], [1.081, 0.916, 14.242], [3.72, 0.818, 17.858], [7.749, 8.847, 9.059], [3.163, 1.387, 12.645], [4.89, 0.905, 10.614], [7.674, 1.114, 16.335], [9.06, 3.06, 6.845], [9.16, 4.525, 7.49], [2.323, 1.757, 8.716], [0.099, 3.887, 11.566], [3.333, 4.703, 14.343], [2.054, 6.406, 10.879], [2.502, 4.258, 5.486], [5.231, 5.897, 5.709], [9.064, 8.028, 9.664], [9.502, 4.482, 12.58], [0.892, 1.212, 9.238], [1.892, 6.64, 9.279], [4.917, 7.375, 11.51], [1.95, 2.139, 13.474], [6.396, 6.218, 6.853], [-0.115, -0.183, 13.728], [6.425, 4.864, 7.79], [9.197, 1.808, 7.879], [8.219, 6.715, 13.571], [5.918, 7.503, 7.708], [6.14, 3.351, 7.213], [2.119, 2.193, 7.164], [5.834, 2.175, 8.282], [2.864, 2.368, 10.15], [3.899, 4.96, 6.136], [0.347, 9.045, 14.636], [10.445, 3.09, 5.905], [4.702, 3.563, 6.464], [1.43, 7.757, 11.585], [2.364, 10.159, 10.813], [1.199, 5.09, 11.23], [0.941, 2.723, 12.371], [3.647, 6.403, 11.215], [3.253, 1.032, 11.087], [4.658, 4.556, 13.429], [8.858, 0.858, 10.241], [7.493, 2.953, 6.33], [4.592, 8.474, 12.653], [8.82, 7.268, 11.073], [10.435, 8.932, 9.796], [1.294, 4.047, 17.798], [9.209, 6.753, 8.696], [0.376, 6.528, 6.878], [5.028, 0.92, 8.947], [8.873, 0.276, 13.888], [9.854, 1.72, 9.361], [5.696, 10.062, 8.447], [9.309, 6.097, 7.248], [1.32, 4.409, 7.859], [4.988, 8.839, 14.214], [6.94, 8.946, 23.052], [8.623, 3.806, 17.474], [1.686, 1.211, 24.818], [5.19, 2.582, 23.343], [8.641, 7.604, 21.237], [1.634, 7.505, 21.225], [3.442, 5.166, 24.446], [9.625, 5.334, 18.966], [1.69, 2.581, 23.345], [5.148, 3.612, 19.68], [8.689, 7.832, 23.345], [3.245, 7.416, 19.278], [5.193, 4.02, 24.869], [6.969, 0.826, 20.803], [-0.187, 6.226, 20.738], [6.938, 6.42, 22.861], [-0.058, 5.167, 24.446], [-0.063, 6.419, 22.861], [8.69, 6.462, 24.819], [5.228, -0.169, 20.725], [1.642, 8.776, 19.395], [5.192, 9.271, 24.868], [1.96, 9.782, 15.788], [5.207, 0.361, 17.441], [8.585, 4.974, 21.116], [8.714, -0.231, 21.098], [1.687, 6.461, 24.821], [3.59, 9.208, 14.946], [1.689, 7.831, 23.347], [6.942, 5.167, 24.445], [3.435, 6.419, 22.862], [7.325, -0.386, 18.907], [-0.06, -0.082, 24.443], [-0.06, 8.945, 23.055], [0.024, 1.008, 20.715], [5.194, 5.067, 21.045], [1.736, -0.243, 20.952], [6.807, 4.782, 19.106], [-0.064, 1.169, 22.859], [5.187, 2.336, 21.221], [9.565, 5.895, 16.317], [8.62, 3.572, 19.585], [6.932, 6.221, 20.778], [8.69, 9.27, 24.869], [3.433, 1.169, 22.86], [7.733, 5.731, 17.452], [-0.058, 3.696, 23.056], [1.691, 9.27, 24.869], [1.913, 2.338, 20.991], [5.187, 1.212, 24.814], [-0.06, 7.672, 19.302], [3.26, 6.076, 20.733], [1.693, 4.019, 24.87], [3.44, -0.082, 24.444], [8.687, 1.212, 24.815], [3.44, 3.695, 23.055], [5.188, 6.462, 24.817], [8.69, 2.583, 23.343], [5.696, 6.704, 17.355], [6.941, -0.082, 24.442], [3.439, 8.945, 23.055], [1.393, 5.014, 20.671], [3.372, 4.433, 19.462], [5.189, 7.833, 23.344], [3.447, 0.865, 20.778], [6.936, 1.171, 22.858], [1.683, 8.743, 17.328], [8.852, 8.905, 19.619], [8.691, 4.021, 24.869], [-0.086, -0.302, 19.172], [6.941, 3.698, 23.053], [2.668, 0.927, 16.677], [5.38, 7.571, 21.072], [1.644, 3.644, 19.49], [6.983, 2.068, 13.537], [7.292, 8.927, 12.198], [5.246, 8.578, 18.886], [5.457, 7.401, 14.836], [8.552, 2.26, 21.192], [6.854, 2.153, 19.107], [-0.05, 2.666, 19.541], [2.604, 3.191, 14.486], [7.326, 0.761, 14.723], [6.849, 0.915, 17.775], [-0.02, 6.424, 14.155], [-0.235, 4.649, 17.424], [6.937, 4.397, 13.467], [3.833, 2.03, 18.944], [6.073, 10.027, 14.356], [7.276, 0.552, 11.766], [3.249, -0.338, 18.946], [7.555, 7.312, 18.961]]}, "run_times": ["melt and quench of 2 cells with the learned potential PET-MAD, 64 runs (164 atoms): 2,289 to 4,539 s each on 4 vCPUs (AMD EPYC, Intel Xeon).", "r²SCAN relaxation, 128 runs (164 atoms): 127 to 995 s each on 16 vCPUs (AMD EPYC, Intel Xeon).", "HSE06 single point, 4 runs (164 atoms): 463 to 758 s each on 16 vCPUs (AMD EPYC)."]}